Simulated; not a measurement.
{"formula": "CsPuCl4", "space_group": "P2_1/c", "property": "Bader charges", "method": {"name": "r²SCAN+U (U = 1 eV on Pu), with Bader's analysis of the density", "program": "our DFT code", "known_error": "In our tests on over 100 crystals, our DFT code's and VASP's mean charges of an element differed by 0.01 e in the median, and by about 0.3 e at most, in perchlorates, where our DFT code's match a calculation with all the electrons."}, "notes": ["A Bader charge is not an oxidation state: in a salt it's usually smaller, and in an alloy it also counts how the atoms share the space.", "Our own script averages the atoms' charges, and gives any maximum of the density on a bond between two like atoms of a non-metal or metalloid to those atoms.", "The values leave out spin–orbit coupling.", "The remaining notes are on the crystal's structure and ground state.", "With spin–orbit coupling a gap in r²SCAN+U is usually too narrow, so it needn't be nearer the real one than the gap without.", "r²SCAN+U can choose the wrong magnetic order, or give one to a crystal that really has none."], "caution": "The crystal's structure or ground state is in some doubt; see the notes after the results.", "values": {"mean_charges_e": {"Cs": 0.9, "Pu": 2.08, "Cl": -0.74}, "mean_basin_volumes_Å3": {"Cs": 40.9, "Pu": 20.9, "Cl": 35.8}}, "structure": {"cell": {"a": 8.342, "b": 7.549, "c": 6.68, "beta": 86.51}, "sites": [["Cs", "2a", 0, 0, 0], ["Pu", "2d", 0.5, 0, 0.5], ["Cl", "4e", 0.1958, 0.0984, 0.4731], ["Cl", "4e", 0.4047, 0.6704, 0.3537]], "relaxed_in": "r²SCAN+U (U = 1 eV on Pu)", "starting_structure": "a calculated one from the Alexandria database"}, "ground_state": {"method": "r²SCAN+U", "program": "our DFT code", "energy_above_hull_meV_per_atom": 34, "magnetic_order": "ferromagnetic", "kind_of_order_is_decided_in_this_method": false}, "notes_on_the_results": {"notes": ["The basins leave out 2% of the cell, where the density is under 0.001 electrons per bohr³.", "The remaining notes are on the crystal's structure and ground state.", "The ground state's moments on plutonium are the spins alone, without the orbital moments that spin–orbit coupling brings. The real moments on plutonium, and their order, may be quite different, or they may vanish.", "The magnetic order is undecided, since the lowest states are too close to rank with confidence."]}, "run_times": {"this_property": ["Our DFT code, r²SCAN+U single point with Bader charges (12 atoms, 96 k-points, spin-polarised): 19 s on 16 vCPUs (AMD EPYC)."]}}